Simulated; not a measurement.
{"formula": "CaMn(PO4)2", "space_group": "P-3", "property": "dielectric response", "method": {"name": "r²SCAN+U (U = 1.7 eV on Mn) finite displacements for the vibrations and the Born charges, by forces and Berry phases, and HSE06 perturbation theory for the electronic permittivity, at 0 K, in its magnetic order", "program": "dft", "known_error": "In our tests of this method on magnetic insulators in which HSE06 gave a value, most of them with a U, the electronic permittivity was typically 5% from the measured one (12 crystals, whose mean errors reached 10%), and the static one typically 7% (15, many measured at room temperature, whose mean errors reached 21%)."}, "notes": ["Perturbation theory here doesn't take r²SCAN with spin, so the electronic permittivity is HSE06's, on the same structure.", "The indices and the reflectance, at normal incidence, hold well below the gap and above the vibrations, and the polarisability is by Clausius and Mossotti's relation. A single permittivity is a mean over directions, and the single index and the reflectance follow from the mean electronic permittivity. The principal indices are listed lowest first, and the birefringence is their spread.", "Tensors have x along a and y in the plane of a and b, and a Born tensor is that of the atom at its site's listed position, with a row for each direction of the field. An element's sites are numbered in the structure's order.", "The listed frequencies are harmonic, at Γ and transverse, with each degenerate set given once, and a negative one is imaginary. Stability away from Γ wasn't calculated.", "The remaining notes are on the crystal's structure and ground state.", "In our tests on oxides, the gap in r²SCAN with a U missed measured ones by 0.5 eV on average, and was about as often too wide as too narrow.", "r²SCAN+U can choose the wrong magnetic order, or give one to a crystal that really has none."], "caution": "Some of these results are doubtful; see the notes after them.", "structure": {"cell": {"a": 4.737, "c": 6.89}, "sites": [["Ca", "1a", 0, 0, 0], ["Mn", "1b", 0, 0, 0.5], ["P", "2d", "1/3", "2/3", 0.2615], ["O", "2d", "1/3", "2/3", 0.0428], ["O", "6g", 0.0513, 0.3343, 0.3316]], "relaxed_in": "r²SCAN+U (U = 1.7 eV on Mn)", "starting_structure": "a calculated one from the Alexandria database"}, "values": {"static_permittivity": null, "electronic_permittivity": 3.78, "ionic_permittivity": null, "refractive_index": 1.94, "principal_refractive_indices": [1.918, 1.957, 1.957], "birefringence": 0.04, "reflectance_below_the_gap": 0.103, "electronic_polarisability_Å3_per_formula_unit": 15.4, "static_permittivity_tensor": null, "electronic_permittivity_tensor": [[3.83, 0, 0], [0, 3.83, 0], [0, 0, 3.68]], "born_charges_e": [{"site": "Ca", "mean": 2.67, "tensor": [[2.42, -0.01, 0], [0.01, 2.42, 0], [0, 0, 3.17]]}, {"site": "Mn", "mean": 4.22, "tensor": [[4.65, 0.65, 0], [-0.65, 4.65, 0], [0, 0, 3.36]]}, {"site": "P", "mean": 4.33, "tensor": [[4.77, -1.31, 0], [1.31, 4.77, 0], [0, 0, 3.43]]}, {"site": "O1", "mean": -1.89, "tensor": [[-1.65, 0.24, 0], [-0.24, -1.65, 0], [0, 0, -2.36]]}, {"site": "O2", "mean": -1.96, "tensor": [[-1.05, 0.16, -0.11], [-0.35, -3.39, 1.07], [0.03, 0.88, -1.45]]}], "infrared_active_frequencies_cm-1": [-14, 135, 137, 317, 328, 437, 475, 516, 630, 948, 993, 1108], "permittivity_that_each_adds": null, "other_optical_frequencies_cm-1": [115, 234, 275, 373, 438, 527, 600, 998, 1007, 1164], "highest_polar_longitudinal_frequency_cm-1": 1189}, "ground_state": {"method": "r²SCAN+U", "program": "dft", "energy_above_hull_meV_per_atom": 45, "magnetic_order": "ferromagnetic", "kind_of_order_is_decided_in_this_method": false}, "notes_on_the_results": {"notes": ["The static permittivity is too unsure to count as a result. A polar vibration, at 14i cm⁻¹, is too near zero to tell whether the crystal would distort, since for such a vibration a real frequency under 26 cm⁻¹ can't be told from an imaginary one. From the electrons and the real vibrations alone, the static permittivity would be 8.76 in the plane of a and b and 13.7 along c, with a mean of 10.4. That leaves out a polar vibration that came out imaginary or at zero, so a real crystal's value may be far higher for a field along that vibration's dipole.", "The lowest optical vibration's kinetic energy is 77% Ca and 19% O, and the highest one's 58% O and 42% P.", "By site, the lowest vibration's kinetic energy is 77% Ca and 15% O1.", "The structure's symmetry forbids piezoelectricity.", "For comparison, the crystal was relaxed again and calculated wholly in PBEsol, with a U of 3.9 eV on Mn. Its volume there is the same. Its gap on the k-mesh is then 1.66 eV. That gives a mean electronic permittivity of 4.73 and no firm static one, with the lowest vibration at 52i cm⁻¹. That relaxation, and any run in PBEsol with phonons or Berry phases, count in this record's times, but not in its values.", "The remaining notes are on the crystal's structure and ground state.", "The crystal lies 45 meV per atom above another structure of this formula, one from OQMD in space group C2/m.", "The magnetic order is undecided, since the lowest states are too close to rank with confidence.", "The gap depends on the order: in r²SCAN+U and on the same k-points, another state, with opposed spins and no net moment, has a gap that is 0.06 eV wider."]}, "run_times": {"this_property": ["r²SCAN+U finite-difference Γ-point phonons with their ground state (12 atoms, 150 k-points, spin-polarised): 54 s on 16 vCPUs (AMD EPYC).", "r²SCAN+U single point with Berry-phase polarisation (12 atoms, 180 k-points, spin-polarised): 7 s on 4 vCPUs (AMD EPYC).", "r²SCAN+U single point with Berry-phase polarisation, 12 runs (12 atoms, 180 k-points, spin-polarised): 7 to 15 s each on 16 vCPUs (AMD EPYC), summing to 1.7 min.", "HSE06 single point (12 atoms, 36 k-points, spin-polarised): 8 s on 16 vCPUs (AMD EPYC).", "HSE06 DFPT permittivity and Born charges with their ground state (12 atoms, 36 k-points, further k-points of its own for the field's response, spin-polarised): 72 s on 16 vCPUs (AMD EPYC).", "PBEsol+U single point, 2 runs (12 atoms, spin-polarised): 4 s (81 k-points) and 11 s (384 k-points) on 4 vCPUs (AMD EPYC).", "PBEsol+U relaxation (12 atoms, 81 k-points, spin-polarised, 7 steps): 9 s on 4 vCPUs (AMD EPYC).", "PBEsol+U single point with band energies, 3 runs (12 atoms, 384 k-points, spin-polarised): from 5 s (bands at 37 k-points) to 12 s (bands at 90 k-points) on 16 vCPUs, summing to 25 s.", "PBEsol+U DFPT Γ-point phonons, permittivity and Born charges with their ground state (12 atoms, 150 k-points, further k-points of its own for the field's response, spin-polarised): 53 s on 16 vCPUs (Intel Xeon).", "Together these used 86 vCPU-minutes."]}}